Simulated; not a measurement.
{"formula": "C20H15ClN2O", "space_group": "P-1", "property": "band gap", "method": {"name": "HSE06, without phonons or spin–orbit coupling, but for the values that name the coupling", "program": "dft", "known_error": ""}, "notes": ["Coordinates of k are in the reciprocal axes of the conventional cell."], "values": {"band_gap_eV": 2.42, "gap_type": "direct", "valence_top_at": "zone-boundary point k = (0.5, 0.5, 0.5)", "conduction_bottom_at": "zone-boundary point k = (0.5, 0.5, 0.5)", "least_direct_gap_eV": 2.42, "band_gap_with_spin_orbit_eV": 2.42}, "structure": {"cell": {"a": 8.826, "b": 8.867, "c": 10.777, "alpha": 77.82, "beta": 67.13, "gamma": 85.99}, "sites": [["C", "2i", 0.0071, 0.3546, 0.126], ["C", "2i", 0.0098, 0.7122, 0.4014], ["C", "2i", 0.0252, 0.4261, 0.7615], ["C", "2i", 0.0788, 0.4678, 0.1637], ["C", "2i", 0.1007, 0.8369, 0.5445], ["C", "2i", 0.105, 0.2435, 0.0551], ["C", "2i", 0.1195, 0.8254, 0.412], ["C", "2i", 0.199, 0.9377, 0.564], ["C", "2i", 0.1965, 0.4333, 0.7255], ["C", "2i", 0.2364, 0.9188, 0.2988], ["C", "2i", 0.2507, 0.4631, 0.1297], ["C", "2i", 0.261, 0.5514, 0.7636], ["C", "2i", 0.2711, 0.2437, 0.024], ["C", "2i", 0.3073, 0.3233, 0.6622], ["C", "2i", 0.3162, 0.0295, 0.4506], ["C", "2i", 0.3339, 0.0204, 0.3185], ["C", "2i", 0.3441, 0.3539, 0.0616], ["C", "2i", 0.4315, 0.5653, 0.7282], ["C", "2i", 0.4648, 0.5394, 0.3395], ["C", "2i", 0.4722, 0.3366, 0.6306], ["H", "2i", 0.0055, 0.7674, 0.6304], ["H", "2i", 0.047, 0.1581, 0.0285], ["H", "2i", 0.1486, 0.7387, 0.1903], ["H", "2i", 0.1833, 0.9459, 0.6674], ["H", "2i", 0.2064, 0.7277, 0.8726], ["H", "2i", 0.2534, 0.9153, 0.1941], ["H", "2i", 0.259, 0.2289, 0.639], ["H", "2i", 0.3073, 0.5453, 0.1602], ["H", "2i", 0.346, 0.1561, 0.9722], ["H", "2i", 0.333, 0.5256, 0.3719], ["H", "2i", 0.3941, 0.1083, 0.4647], ["H", "2i", 0.4269, 0.0893, 0.2297], ["H", "2i", 0.475, 0.3475, 0.0389], ["H", "2i", 0.444, 0.7472, 0.4192], ["H", "2i", 0.4772, 0.6589, 0.755], ["O", "2i", 0.1021, 0.3563, 0.4983], ["N", "2i", 0.0468, 0.6869, 0.2701], ["N", "2i", 0.1577, 0.6492, 0.8367], ["Cl", "2i", 0.2806, 0.8587, 0.9671]], "relaxed_in": "r²SCAN+rVV10", "starting_structure": "a measured one from the Crystallography Open Database"}, "ground_state": {"method": "r²SCAN+rVV10", "program": "dft", "energy_above_hull_meV_per_atom": 184, "band_gap_eV": 1.83, "magnetic_order": "none"}, "notes_on_the_results": {"notes": ["Spin–orbit coupling doesn't change the gap in r²SCAN on this structure, and so is taken not to change HSE06's."]}, "run_times": {"this_property": ["HSE06 single point with band energies (78 atoms, 12 k-points, bands at 6 k-points): 61 s on 32 vCPUs (Intel Xeon).", "r²SCAN single point, 2 runs (78 atoms): 11 s (18 k-points) and 50 s (60 k-points) on 16 vCPUs (Intel Xeon).", "r²SCAN single point with band energies, 2 runs (78 atoms, 18 k-points): 22 s (bands at 24 k-points) and 23 s (bands at 70 k-points) on 16 vCPUs.", "r²SCAN+SOC single point with band energies (78 atoms, 18 k-points, with a search for the band edges over many further k-points): 24 s on 16 vCPUs (AMD EPYC).", "Together these used 67 vCPU-minutes.", "Of these, the runs added for a study of the band edges with spin–orbit coupling (methods run: r²SCAN, r²SCAN+SOC) used 35 vCPU-minutes.", "A calculation may also rest on runs that weren't added for it."]}}